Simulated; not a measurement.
{"material": "monolayer BiOCl on PdTe₂", "family": "contacts to monolayer semiconductors", "design": {"channel": "BiOCl", "contact": "PdTe2", "face": null}, "system": "monolayer BiOCl on PdTe₂", "channel": "BiOCl", "contact": "PdTe₂", "contact_structure": "1T", "contact_face": "(0001)", "method": "One unstrained sheet on a slab of the contact, relaxed in r²SCAN+rVV10 by our DFT code, with 0.1 eV of Gaussian smearing, from a structure that the learned potential PET-MAD had chosen and relaxed. The Fermi level and the electrostatic potential are from r²SCAN+rVV10 single points in our DFT code. The work of separation is from r²SCAN+rVV10 single points on the whole and its two parts, in our DFT code. The free sheet's HSE06 band edges, from our DFT code, with spin–orbit shifts from HSE06 runs with and without the coupling in our DFT code, are placed by the electrostatic potential at the sheet's innermost atoms. The values are the cells' weighted mean. The check against measurements used spin–orbit shifts from r²SCAN+rVV10 in VASP, and wasn't repeated with the shifts that are used here.", "check_against_measurements": {"summary": "Against published spectra of 18 monolayers on clean conductors (such as those of Bruix et al.), hole barriers were 0.20 eV off (root mean square, and 0.64 at worst), and the change from one channel to another 0.13 eV off, while three monolayer transistors' electron barriers (Xing et al. and Liu et al.) were 0.16 to 0.63 eV under the calculated ones. The change from one contact to another is much less sure: in those spectra it was 0.23 eV off, no better than predicting no change (0.20), and in devices, mostly of thicker flakes that were calculated as one sheet, it was 0.34 eV off against 0.42, a gain that rests on one laboratory's series, with only 5 of 14 large calculated changes measured at half their size or more. One more measured contact gave no result, as its relaxation didn't settle. A later comparison, with one spectrum each of MoSSe, WSSe, PtTe₂, phosphorene, arsenene and PbI₂ (such as that of Sakano et al.), was worse: their hole barriers were 0.38 eV off (0.73 for phosphorene), and a change of channel 0.41 eV, against 0.73 for predicting none. Beyond those, only the dichalcogenides of Mo and W, PtSe₂, InSe and GaSe were compared. The other properties, the metallic compounds and most of the other contacts weren't.", "properties": {"electron barrier": {"bar": "missed, with an error of 0.23 eV in a change of contact in spectra, against 0.20 for predicting no change, though it met the bar in devices and, over all the spectra, for a change of channel", "least_change_taken_as_resolved": "0.45 eV"}, "hole barrier": {"bar": "missed, with an error of 0.23 eV in a change of contact in spectra, against 0.20 for predicting no change, though it met the bar in devices and, over all the spectra, for a change of channel", "least_change_taken_as_resolved": "0.45 eV"}}, "failed": {"a barrier's change between two contacts, against spectra": "an error in a change of 0.23 eV, against a bar of 0.40 and 0.20 for predicting no change, though it beat that against devices"}}, "limits": "This is an ideal, clean and static contact to an undoped sheet, unlike a metal that is evaporated straight onto one. The free sheet's edges are moved rigidly, which leaves out the contact's screening of the gap and the mixing of their states. Barriers read from transistors can be far lower. Only pure Fe, Co and Ni have spin, and no charge density wave is looked for, though a contact's free top layer can relax into one. The sheet can shift one thin slab's work function by up to about 0.3 eV.", "definitions": "The electron barrier is the sheet's conduction edge less the Fermi level, and the hole barrier the Fermi level less its valence edge. The spacing is between the two facing planes of atoms. The work of separation parts the two without letting either relax.", "free_sheet": {"structure": "matlockite type", "lattice_A": [3.851, 3.851], "ionisation_energy_eV": 8.152, "electron_affinity_eV": 4.731}, "values": {"electron_barrier_eV": -0.005, "hole_barrier_eV": 3.427, "work_function_of_slab_underside_eV": 4.79, "vacuum_level_change_on_adding_sheet_eV": -0.035, "rigid_work_of_separation_J_per_m2": 0.219, "spacing_between_outer_planes_A": 3.381}, "cells": [{"contact_thickness": "2 layers", "contact_strains": [0.0064, -0.0316], "area_A2": 207.67, "weight": 0.636, "values": {"electron_barrier_eV": -0.006, "hole_barrier_eV": 3.428, "work_function_of_slab_underside_eV": 4.791, "vacuum_level_change_on_adding_sheet_eV": -0.037, "rigid_work_of_separation_J_per_m2": 0.22, "spacing_between_outer_planes_A": 3.401}, "largest_force_eV_per_A": 0.015, "structure_from_learned_potential": {"cell_A": [[3.851, 11.554, 0.0], [-15.406, 7.703, 0.0], [0.0, 0.0, 30.886]], "symbols": ["Bi", "Cl", "Bi", "O", "O", "Cl", "Bi", "Cl", "Bi", "O", "O", "Cl", "Bi", "Cl", "Bi", "O", "O", "Cl", "Bi", "Cl", "Bi", "O", "O", "Cl", "Bi", "Cl", "Bi", "O", "O", "Cl", "Bi", "Cl", "Bi", "O", "O", "Cl", "Bi", "Cl", "Bi", "O", "O", "Cl", "Bi", "Cl", "Bi", "O", "O", "Cl", "Bi", "Cl", "Bi", "O", "O", "Cl", "Bi", "Cl", "Bi", "O", "O", "Cl", "Bi", "Cl", "Bi", "O", "O", "Cl", "Bi", "Cl", "Bi", "O", "O", "Cl", "Bi", "Cl", "Bi", "O", "O", "Cl", "Bi", "Cl", "Bi", "O", "O", "Cl", "Te", "Te", "Te", "Te", "Te", "Te", "Te", "Te", "Te", "Te", "Te", "Te", "Te", "Te", "Te", "Pd", "Pd", "Pd", "Pd", "Pd", "Pd", "Pd", "Pd", "Pd", "Pd", "Pd", "Pd", "Pd", "Pd", "Pd", "Te", "Te", "Te", "Te", "Te", "Te", "Te", "Te", "Te", "Te", "Te", "Te", "Te", "Te", "Te", "Te", "Te", "Te", "Te", "Te", "Te", "Te", "Te", "Te", "Te", "Te", "Te", "Te", "Te", "Te", "Pd", "Pd", "Pd", "Pd", "Pd", "Pd", "Pd", "Pd", "Pd", "Pd", "Pd", "Pd", "Pd", "Pd", "Pd", "Te", "Te", "Te", "Te", "Te", "Te", "Te", "Te", "Te", "Te", "Te", "Te", "Te", "Te", "Te"], "positions_A": [[-22.83, 26.77, 22.492], [-20.902, 28.706, 23.874], [-20.912, 28.698, 19.955], [-22.836, 28.701, 21.219], [-20.908, 26.776, 21.21], [-22.841, 26.731, 18.548], [-22.83, 30.626, 22.49], [-20.901, 32.543, 23.874], [-20.913, 32.549, 19.945], [-22.832, 32.55, 21.205], [-20.912, 30.624, 21.2], [-22.883, 30.586, 18.504], [-22.827, 34.475, 22.492], [-20.898, 36.392, 23.883], [-20.907, 36.401, 19.964], [-22.828, 36.4, 21.229], [-20.903, 34.466, 21.207], [-22.802, 34.474, 18.507], [-18.984, 22.929, 22.48], [-17.058, 24.866, 23.875], [-17.06, 24.856, 19.943], [-18.982, 24.855, 21.207], [-17.059, 22.937, 21.208], [-18.982, 22.939, 18.506], [-18.982, 26.778, 22.479], [-17.056, 28.709, 23.868], [-17.055, 28.702, 19.945], [-18.983, 28.702, 21.194], [-17.056, 26.788, 21.2], [-18.984, 26.754, 18.503], [-18.98, 30.627, 22.473], [-17.056, 32.545, 23.87], [-17.058, 32.555, 19.939], [-18.982, 32.547, 21.193], [-17.055, 30.628, 21.194], [-19.006, 30.605, 18.483], [-18.978, 34.472, 22.48], [-17.05, 36.402, 23.876], [-17.057, 36.404, 19.949], [-18.979, 36.398, 21.217], [-17.054, 34.474, 21.202], [-18.96, 34.461, 18.497], [-15.138, 22.94, 22.488], [-13.21, 24.87, 23.881], [-13.208, 24.859, 19.951], [-15.133, 24.865, 21.205], [-13.211, 22.944, 21.219], [-15.159, 22.955, 18.522], [-15.136, 26.785, 22.481], [-13.208, 28.707, 23.876], [-13.202, 28.706, 19.963], [-15.129, 28.71, 21.198], [-13.202, 26.788, 21.208], [-15.112, 26.805, 18.489], [-15.134, 30.636, 22.479], [-13.212, 32.56, 23.878], [-13.208, 32.561, 19.952], [-15.132, 32.558, 21.203], [-13.202, 30.636, 21.212], [-15.118, 30.665, 18.5], [-11.278, 19.073, 22.504], [-9.351, 21.005, 23.884], [-9.36, 20.999, 19.983], [-11.284, 21.006, 21.238], [-9.352, 19.069, 21.23], [-11.271, 19.072, 18.59], [-11.285, 22.935, 22.499], [-9.352, 24.854, 23.881], [-9.359, 24.852, 19.969], [-11.283, 24.86, 21.212], [-9.36, 22.932, 21.222], [-11.325, 22.926, 18.534], [-11.282, 26.782, 22.494], [-9.35, 28.697, 23.884], [-9.352, 28.704, 19.98], [-11.276, 28.708, 21.221], [-9.349, 26.776, 21.219], [-11.246, 26.81, 18.506], [-11.284, 30.64, 22.497], [-9.359, 32.566, 23.886], [-9.358, 32.561, 19.978], [-11.283, 32.566, 21.225], [-9.352, 30.634, 21.233], [-11.252, 30.675, 18.553], [-8.925, 5.29, 15.323], [-11.49, 8.401, 15.207], [0.079, -0.118, 15.156], [-2.455, 2.904, 15.238], [-5.064, 6.015, 15.31], [-7.634, 9.144, 15.274], [-10.167, 12.235, 15.254], [1.398, 3.716, 15.194], [-1.215, 6.773, 15.245], [-3.775, 9.853, 15.263], [-6.32, 12.982, 15.311], [-8.935, 16.092, 15.268], [2.627, 7.578, 15.203], [0.082, 10.61, 15.19], [-2.464, 13.699, 15.305], [-7.219, 6.844, 13.91], [-9.768, 9.95, 13.843], [-13.629, 9.151, 13.772], [-0.789, 4.498, 13.835], [-3.383, 7.58, 13.869], [-5.929, 10.703, 13.887], [-8.468, 13.797, 13.885], [-12.324, 12.997, 13.821], [0.469, 8.339, 13.804], [-2.096, 11.438, 13.856], [-4.629, 14.552, 13.926], [-11.061, 6.086, 13.877], [-11.068, 16.842, 13.81], [1.758, 12.203, 13.791], [-4.644, 3.735, 13.898], [-9.356, 7.646, 12.503], [-11.915, 10.725, 12.436], [-0.405, 2.232, 12.426], [-2.966, 5.3, 12.495], [-5.538, 8.412, 12.513], [-8.064, 11.524, 12.495], [-10.613, 14.561, 12.464], [0.905, 6.057, 12.447], [-1.708, 9.154, 12.469], [-4.248, 12.286, 12.512], [-6.763, 15.36, 12.521], [-13.205, 6.846, 12.445], [2.166, 9.91, 12.428], [-0.422, 13.027, 12.475], [-6.796, 4.564, 12.537], [-8.987, 5.392, 9.792], [-11.554, 8.473, 9.792], [0.0, 0.0, 9.792], [-2.568, 3.081, 9.792], [-5.135, 6.162, 9.792], [-7.703, 9.244, 9.792], [-10.271, 12.325, 9.792], [1.284, 3.852, 9.792], [-1.284, 6.933, 9.792], [-3.852, 10.014, 9.792], [-6.419, 13.095, 9.792], [-8.987, 16.176, 9.792], [2.568, 7.703, 9.792], [0.0, 10.784, 9.792], [-2.568, 13.865, 9.792], [-7.275, 6.933, 8.412], [-9.843, 10.014, 8.412], [-13.694, 9.244, 8.412], [-0.856, 4.622, 8.412], [-3.424, 7.703, 8.412], [-5.991, 10.784, 8.412], [-8.559, 13.865, 8.412], [-12.41, 13.095, 8.412], [0.428, 8.473, 8.412], [-2.14, 11.554, 8.412], [-4.707, 14.636, 8.412], [-11.126, 6.162, 8.412], [-11.126, 16.946, 8.412], [1.712, 12.325, 8.412], [-4.707, 3.852, 8.412], [-9.415, 7.703, 7.0], [-11.982, 10.784, 7.0], [-0.428, 2.311, 7.0], [-2.996, 5.392, 7.0], [-5.563, 8.473, 7.0], [-8.131, 11.554, 7.0], [-10.698, 14.636, 7.0], [0.856, 6.162, 7.0], [-1.712, 9.244, 7.0], [-4.279, 12.325, 7.0], [-6.847, 15.406, 7.0], [-13.266, 6.933, 7.0], [2.14, 10.014, 7.0], [-0.428, 13.095, 7.0], [-6.847, 4.622, 7.0]]}, "structure_after_dft": {"cell_A": [[3.851, 11.554, 0.0], [-15.406, 7.703, 0.0], [0.0, 0.0, 30.886]], "symbols": ["Bi", "Cl", "Bi", "O", "O", "Cl", "Bi", "Cl", "Bi", "O", "O", "Cl", "Bi", "Cl", "Bi", "O", "O", "Cl", "Bi", "Cl", "Bi", "O", "O", "Cl", "Bi", "Cl", "Bi", "O", "O", "Cl", "Bi", "Cl", "Bi", "O", "O", "Cl", "Bi", "Cl", "Bi", "O", "O", "Cl", "Bi", "Cl", "Bi", "O", "O", "Cl", "Bi", "Cl", "Bi", "O", "O", "Cl", "Bi", "Cl", "Bi", "O", "O", "Cl", "Bi", "Cl", "Bi", "O", "O", "Cl", "Bi", "Cl", "Bi", "O", "O", "Cl", "Bi", "Cl", "Bi", "O", "O", "Cl", "Bi", "Cl", "Bi", "O", "O", "Cl", "Te", "Te", "Te", "Te", "Te", "Te", "Te", "Te", "Te", "Te", "Te", "Te", "Te", "Te", "Te", "Pd", "Pd", "Pd", "Pd", "Pd", "Pd", "Pd", "Pd", "Pd", "Pd", "Pd", "Pd", "Pd", "Pd", "Pd", "Te", "Te", "Te", "Te", "Te", "Te", "Te", "Te", "Te", "Te", "Te", "Te", "Te", "Te", "Te", "Te", "Te", "Te", "Te", "Te", "Te", "Te", "Te", "Te", "Te", "Te", "Te", "Te", "Te", "Te", "Pd", "Pd", "Pd", "Pd", "Pd", "Pd", "Pd", "Pd", "Pd", "Pd", "Pd", "Pd", "Pd", "Pd", "Pd", "Te", "Te", "Te", "Te", "Te", "Te", "Te", "Te", "Te", "Te", "Te", "Te", "Te", "Te", "Te"], "positions_A": [[-22.831, 26.769, 22.475], [-20.903, 28.702, 23.853], [-20.91, 28.7, 19.936], [-22.837, 28.699, 21.211], [-20.91, 26.774, 21.201], [-22.841, 26.738, 18.592], [-22.831, 30.624, 22.475], [-20.904, 32.54, 23.856], [-20.911, 32.553, 19.935], [-22.836, 32.55, 21.206], [-20.913, 30.621, 21.196], [-22.874, 30.597, 18.561], [-22.831, 34.474, 22.482], [-20.902, 36.393, 23.866], [-20.908, 36.4, 19.953], [-22.833, 36.399, 21.225], [-20.907, 34.466, 21.209], [-22.816, 34.475, 18.564], [-18.985, 22.927, 22.464], [-17.062, 24.864, 23.855], [-17.058, 24.852, 19.926], [-18.984, 24.851, 21.198], [-17.06, 22.934, 21.204], [-18.987, 22.933, 18.549], [-18.984, 26.775, 22.46], [-17.059, 28.706, 23.846], [-17.056, 28.702, 19.923], [-18.984, 28.7, 21.186], [-17.057, 26.785, 21.192], [-18.986, 26.751, 18.55], [-18.98, 30.624, 22.458], [-17.058, 32.543, 23.85], [-17.059, 32.556, 19.922], [-18.985, 32.548, 21.192], [-17.058, 30.624, 21.187], [-19.001, 30.613, 18.536], [-18.978, 34.472, 22.469], [-17.053, 36.401, 23.856], [-17.057, 36.401, 19.929], [-18.982, 36.396, 21.213], [-17.058, 34.472, 21.198], [-18.976, 34.464, 18.549], [-15.138, 22.936, 22.477], [-13.212, 24.868, 23.863], [-13.208, 24.856, 19.944], [-15.133, 24.861, 21.203], [-13.211, 22.938, 21.219], [-15.15, 22.95, 18.571], [-15.137, 26.783, 22.465], [-13.213, 28.707, 23.856], [-13.203, 28.704, 19.939], [-15.131, 28.707, 21.189], [-13.204, 26.787, 21.203], [-15.115, 26.792, 18.54], [-15.134, 30.633, 22.46], [-13.215, 32.558, 23.858], [-13.207, 32.56, 19.937], [-15.133, 32.557, 21.197], [-13.204, 30.632, 21.204], [-15.117, 30.659, 18.551], [-11.28, 19.072, 22.489], [-9.351, 21.002, 23.867], [-9.357, 21.0, 19.962], [-11.282, 21.004, 21.231], [-9.355, 19.069, 21.224], [-11.272, 19.074, 18.622], [-11.283, 22.931, 22.486], [-9.354, 24.852, 23.865], [-9.357, 24.852, 19.951], [-11.281, 24.857, 21.212], [-9.36, 22.928, 21.216], [-11.314, 22.926, 18.584], [-11.284, 26.781, 22.48], [-9.356, 28.698, 23.868], [-9.352, 28.701, 19.96], [-11.278, 28.706, 21.213], [-9.352, 26.775, 21.215], [-11.254, 26.8, 18.558], [-11.284, 30.635, 22.48], [-9.36, 32.563, 23.87], [-9.356, 32.56, 19.964], [-11.282, 32.564, 21.22], [-9.353, 30.631, 21.226], [-11.256, 30.669, 18.598], [-8.943, 5.293, 15.226], [-11.503, 8.394, 15.13], [0.06, -0.118, 15.089], [-2.466, 2.915, 15.158], [-5.08, 6.022, 15.22], [-7.65, 9.142, 15.187], [-10.184, 12.238, 15.157], [1.381, 3.727, 15.121], [-1.23, 6.783, 15.162], [-3.79, 9.857, 15.181], [-6.336, 12.99, 15.211], [-8.95, 16.092, 15.172], [2.612, 7.588, 15.133], [0.064, 10.618, 15.119], [-2.475, 13.709, 15.209], [-7.234, 6.84, 13.808], [-9.785, 9.942, 13.749], [-13.643, 9.153, 13.7], [-0.802, 4.506, 13.744], [-3.394, 7.582, 13.775], [-5.944, 10.698, 13.788], [-8.488, 13.794, 13.775], [-12.345, 13.005, 13.73], [0.458, 8.348, 13.721], [-2.105, 11.44, 13.763], [-4.645, 14.551, 13.816], [-11.078, 6.082, 13.773], [-11.086, 16.846, 13.72], [1.749, 12.209, 13.711], [-4.654, 3.739, 13.797], [-9.372, 7.638, 12.413], [-11.935, 10.72, 12.362], [-0.41, 2.23, 12.356], [-2.976, 5.301, 12.408], [-5.548, 8.402, 12.427], [-8.081, 11.507, 12.404], [-10.64, 14.562, 12.376], [0.888, 6.066, 12.368], [-1.714, 9.15, 12.389], [-4.258, 12.269, 12.424], [-6.785, 15.35, 12.422], [-13.225, 6.851, 12.368], [2.154, 9.916, 12.356], [-0.425, 13.018, 12.393], [-6.808, 4.555, 12.444], [-8.987, 5.392, 9.871], [-11.554, 8.473, 9.871], [0.0, 0.0, 9.871], [-2.568, 3.081, 9.871], [-5.135, 6.162, 9.871], [-7.703, 9.244, 9.871], [-10.271, 12.325, 9.871], [1.284, 3.852, 9.871], [-1.284, 6.933, 9.871], [-3.852, 10.014, 9.871], [-6.419, 13.095, 9.871], [-8.987, 16.176, 9.871], [2.568, 7.703, 9.871], [0.0, 10.784, 9.871], [-2.568, 13.865, 9.871], [-7.275, 6.933, 8.504], [-9.843, 10.014, 8.504], [-13.694, 9.244, 8.504], [-0.856, 4.622, 8.504], [-3.424, 7.703, 8.504], [-5.991, 10.784, 8.504], [-8.559, 13.865, 8.504], [-12.41, 13.095, 8.504], [0.428, 8.473, 8.504], [-2.14, 11.554, 8.504], [-4.707, 14.636, 8.504], [-11.126, 6.162, 8.504], [-11.126, 16.946, 8.504], [1.712, 12.325, 8.504], [-4.707, 3.852, 8.504], [-9.415, 7.703, 7.094], [-11.982, 10.784, 7.094], [-0.428, 2.311, 7.094], [-2.996, 5.392, 7.094], [-5.563, 8.473, 7.094], [-8.131, 11.554, 7.094], [-10.698, 14.636, 7.094], [0.856, 6.162, 7.094], [-1.712, 9.244, 7.094], [-4.279, 12.325, 7.094], [-6.847, 15.406, 7.094], [-13.266, 6.933, 7.094], [2.14, 10.014, 7.094], [-0.428, 13.095, 7.094], [-6.847, 4.622, 7.094]]}}, {"contact_thickness": "2 layers", "contact_strains": [0.0417, 0.0024], "area_A2": 222.51, "weight": 0.364, "values": {"electron_barrier_eV": -0.003, "hole_barrier_eV": 3.425, "work_function_of_slab_underside_eV": 4.79, "vacuum_level_change_on_adding_sheet_eV": -0.033, "rigid_work_of_separation_J_per_m2": 0.218, "spacing_between_outer_planes_A": 3.346}, "largest_force_eV_per_A": 0.031, "structure_from_learned_potential": {"cell_A": [[3.851, 11.554, 0.0], [-19.257, 0.0, 0.0], [0.0, 0.0, 30.386]], "symbols": ["Bi", "Cl", "Bi", "O", "O", "Cl", "Bi", "Cl", "Bi", "O", "O", "Cl", "Bi", "Cl", "Bi", "O", "O", "Cl", "Bi", "Cl", "Bi", "O", "O", "Cl", "Bi", "Cl", "Bi", "O", "O", "Cl", "Bi", "Cl", "Bi", "O", "O", "Cl", "Bi", "Cl", "Bi", "O", "O", "Cl", "Bi", "Cl", "Bi", "O", "O", "Cl", "Bi", "Cl", "Bi", "O", "O", "Cl", "Bi", "Cl", "Bi", "O", "O", "Cl", "Bi", "Cl", "Bi", "O", "O", "Cl", "Bi", "Cl", "Bi", "O", "O", "Cl", "Bi", "Cl", "Bi", "O", "O", "Cl", "Bi", "Cl", "Bi", "O", "O", "Cl", "Bi", "Cl", "Bi", "O", "O", "Cl", "Te", "Te", "Te", "Te", "Te", "Te", "Te", "Te", "Te", "Te", "Te", "Te", "Te", "Te", "Te", "Pd", "Pd", "Pd", "Pd", "Pd", "Pd", "Pd", "Pd", "Pd", "Pd", "Pd", "Pd", "Pd", "Pd", "Pd", "Te", "Te", "Te", "Te", "Te", "Te", "Te", "Te", "Te", "Te", "Te", "Te", "Te", "Te", "Te", "Te", "Te", "Te", "Te", "Te", "Te", "Te", "Te", "Te", "Te", "Te", "Te", "Te", "Te", "Te", "Pd", "Pd", "Pd", "Pd", "Pd", "Pd", "Pd", "Pd", "Pd", "Pd", "Pd", "Pd", "Pd", "Pd", "Pd", "Te", "Te", "Te", "Te", "Te", "Te", "Te", "Te", "Te", "Te", "Te", "Te", "Te", "Te", "Te"], "positions_A": [[-27.123, 7.008, 21.974], [-25.198, 8.933, 23.369], [-25.191, 8.934, 19.458], [-27.118, 8.934, 20.693], [-25.191, 7.014, 20.699], [-27.102, 7.015, 17.967], [-27.124, 10.861, 21.975], [-25.202, 12.786, 23.373], [-25.2, 12.788, 19.449], [-27.126, 12.784, 20.699], [-25.193, 10.863, 20.707], [-27.109, 10.881, 18.002], [-27.121, 14.71, 21.976], [-25.192, 16.642, 23.372], [-25.198, 16.634, 19.434], [-27.119, 16.632, 20.703], [-25.198, 14.716, 20.704], [-27.127, 14.721, 18.005], [-23.273, 7.008, 21.989], [-21.345, 8.927, 23.381], [-21.342, 8.931, 19.48], [-23.267, 8.935, 20.717], [-21.338, 7.003, 20.718], [-23.224, 7.046, 17.99], [-23.274, 10.869, 21.993], [-21.351, 12.797, 23.383], [-21.349, 12.788, 19.465], [-23.274, 12.793, 20.718], [-21.344, 10.865, 20.729], [-23.249, 10.909, 18.046], [-23.276, 14.721, 21.98], [-21.345, 16.649, 23.375], [-21.345, 16.639, 19.442], [-23.268, 16.644, 20.697], [-21.348, 14.726, 20.709], [-23.301, 14.737, 18.014], [-19.412, 6.999, 21.996], [-17.485, 8.921, 23.386], [-17.491, 8.924, 19.477], [-19.414, 8.928, 20.735], [-17.486, 6.991, 20.719], [-19.367, 7.013, 18.028], [-19.42, 10.86, 22.004], [-17.492, 12.792, 23.383], [-17.497, 12.781, 19.48], [-19.424, 12.792, 20.73], [-17.493, 10.856, 20.734], [-19.421, 10.866, 18.088], [-19.426, 14.718, 21.991], [-17.492, 16.636, 23.379], [-17.492, 16.633, 19.464], [-19.419, 16.642, 20.703], [-17.497, 14.715, 20.717], [-19.46, 14.719, 18.007], [-15.558, 6.993, 21.988], [-13.627, 8.926, 23.376], [-13.641, 8.924, 19.456], [-15.561, 8.922, 20.726], [-13.634, 6.996, 20.71], [-15.532, 6.974, 18.035], [-15.563, 10.848, 21.998], [-13.635, 12.78, 23.373], [-13.647, 12.779, 19.463], [-15.569, 12.78, 20.721], [-13.642, 10.851, 20.712], [-15.599, 10.813, 18.056], [-15.565, 14.708, 21.993], [-13.635, 16.62, 23.379], [-13.64, 16.626, 19.452], [-15.564, 16.629, 20.709], [-13.643, 14.701, 20.708], [-15.6, 14.68, 18.003], [-11.71, 7.0, 21.976], [-9.782, 8.934, 23.366], [-9.787, 8.929, 19.438], [-11.709, 8.926, 20.7], [-9.785, 7.01, 20.694], [-11.705, 6.97, 18.001], [-11.711, 10.85, 21.978], [-9.789, 12.775, 23.368], [-9.794, 12.782, 19.44], [-11.717, 12.777, 20.699], [-9.789, 10.855, 20.692], [-11.74, 10.817, 18.005], [-11.71, 14.703, 21.98], [-9.784, 16.623, 23.374], [-9.789, 16.628, 19.442], [-11.713, 16.623, 20.707], [-9.79, 14.7, 20.7], [-11.728, 14.685, 17.993], [0.176, -0.003, 14.717], [1.446, 3.835, 14.788], [-2.642, 3.025, 14.745], [-6.746, 2.213, 14.808], [-10.864, 1.471, 14.844], [-14.974, 0.755, 14.807], [2.684, 7.707, 14.778], [-1.423, 6.887, 14.753], [-5.523, 6.074, 14.833], [-9.627, 5.322, 14.891], [-13.721, 4.596, 14.864], [-0.09, 10.722, 14.69], [-4.211, 9.913, 14.757], [-8.341, 9.179, 14.837], [-12.457, 8.469, 14.833], [-0.367, 2.309, 13.426], [0.882, 6.15, 13.466], [-3.246, 5.352, 13.469], [-7.353, 4.554, 13.538], [-11.439, 3.802, 13.551], [-15.522, 3.067, 13.497], [2.202, 9.998, 13.412], [-1.939, 9.195, 13.418], [-6.067, 8.397, 13.504], [-10.166, 7.644, 13.549], [-14.262, 6.911, 13.522], [-4.489, 1.504, 13.437], [-8.602, 0.705, 13.496], [-8.846, 11.503, 13.516], [-12.937, 10.765, 13.468], [-2.187, 0.775, 12.122], [-0.947, 4.63, 12.156], [-5.084, 3.83, 12.183], [-9.172, 3.034, 12.227], [-13.238, 2.272, 12.219], [-17.318, 1.534, 12.16], [0.371, 8.456, 12.134], [-3.794, 7.663, 12.166], [-7.904, 6.864, 12.233], [-11.983, 6.113, 12.242], [-16.072, 5.382, 12.2], [-2.473, 11.535, 12.149], [-6.576, 10.728, 12.204], [-10.65, 9.958, 12.209], [-14.744, 9.214, 12.168], [0.0, 0.0, 9.633], [1.284, 3.852, 9.633], [-2.824, 3.081, 9.633], [-6.933, 2.311, 9.633], [-11.041, 1.541, 9.633], [-15.149, 0.77, 9.633], [2.568, 7.703, 9.633], [-1.541, 6.933, 9.633], [-5.649, 6.162, 9.633], [-9.757, 5.392, 9.633], [-13.865, 4.622, 9.633], [-0.257, 10.784, 9.633], [-4.365, 10.014, 9.633], [-8.473, 9.244, 9.633], [-12.582, 8.473, 9.633], [-0.514, 2.311, 8.326], [0.77, 6.162, 8.326], [-3.338, 5.392, 8.326], [-7.446, 4.622, 8.326], [-11.554, 3.852, 8.326], [-15.663, 3.081, 8.326], [2.054, 10.014, 8.326], [-2.054, 9.244, 8.326], [-6.162, 8.473, 8.326], [-10.271, 7.703, 8.326], [-14.379, 6.933, 8.326], [-4.622, 1.541, 8.326], [-8.73, 0.77, 8.326], [-8.987, 11.554, 8.326], [-13.095, 10.784, 8.326], [-2.311, 0.77, 7.0], [-1.027, 4.622, 7.0], [-5.135, 3.852, 7.0], [-9.244, 3.081, 7.0], [-13.352, 2.311, 7.0], [-17.46, 1.541, 7.0], [0.257, 8.473, 7.0], [-3.852, 7.703, 7.0], [-7.96, 6.933, 7.0], [-12.068, 6.162, 7.0], [-16.176, 5.392, 7.0], [-2.568, 11.554, 7.0], [-6.676, 10.784, 7.0], [-10.784, 10.014, 7.0], [-14.892, 9.244, 7.0]]}, "structure_after_dft": {"cell_A": [[3.851, 11.554, 0.0], [-19.257, 0.0, 0.0], [0.0, 0.0, 30.386]], "symbols": ["Bi", "Cl", "Bi", "O", "O", "Cl", "Bi", "Cl", "Bi", "O", "O", "Cl", "Bi", "Cl", "Bi", "O", "O", "Cl", "Bi", "Cl", "Bi", "O", "O", "Cl", "Bi", "Cl", "Bi", "O", "O", "Cl", "Bi", "Cl", "Bi", "O", "O", "Cl", "Bi", "Cl", "Bi", "O", "O", "Cl", "Bi", "Cl", "Bi", "O", "O", "Cl", "Bi", "Cl", "Bi", "O", "O", "Cl", "Bi", "Cl", "Bi", "O", "O", "Cl", "Bi", "Cl", "Bi", "O", "O", "Cl", "Bi", "Cl", "Bi", "O", "O", "Cl", "Bi", "Cl", "Bi", "O", "O", "Cl", "Bi", "Cl", "Bi", "O", "O", "Cl", "Bi", "Cl", "Bi", "O", "O", "Cl", "Te", "Te", "Te", "Te", "Te", "Te", "Te", "Te", "Te", "Te", "Te", "Te", "Te", "Te", "Te", "Pd", "Pd", "Pd", "Pd", "Pd", "Pd", "Pd", "Pd", "Pd", "Pd", "Pd", "Pd", "Pd", "Pd", "Pd", "Te", "Te", "Te", "Te", "Te", "Te", "Te", "Te", "Te", "Te", "Te", "Te", "Te", "Te", "Te", "Te", "Te", "Te", "Te", "Te", "Te", "Te", "Te", "Te", "Te", "Te", "Te", "Te", "Te", "Te", "Pd", "Pd", "Pd", "Pd", "Pd", "Pd", "Pd", "Pd", "Pd", "Pd", "Pd", "Pd", "Pd", "Pd", "Pd", "Te", "Te", "Te", "Te", "Te", "Te", "Te", "Te", "Te", "Te", "Te", "Te", "Te", "Te", "Te"], "positions_A": [[-27.126, 7.007, 21.967], [-25.204, 8.935, 23.36], [-25.194, 8.931, 19.444], [-27.12, 8.932, 20.694], [-25.193, 7.014, 20.705], [-27.106, 7.01, 18.039], [-27.124, 10.858, 21.966], [-25.207, 12.784, 23.361], [-25.198, 12.787, 19.44], [-27.126, 12.782, 20.699], [-25.195, 10.86, 20.707], [-27.112, 10.876, 18.058], [-27.123, 14.708, 21.967], [-25.198, 16.64, 23.36], [-25.197, 16.633, 19.424], [-27.122, 16.629, 20.703], [-25.199, 14.712, 20.706], [-27.13, 14.717, 18.055], [-23.275, 7.008, 21.984], [-21.352, 8.927, 23.375], [-21.343, 8.929, 19.47], [-23.269, 8.934, 20.718], [-21.341, 7.002, 20.724], [-23.233, 7.033, 18.058], [-23.276, 10.864, 21.985], [-21.354, 12.794, 23.376], [-21.347, 12.787, 19.466], [-23.274, 12.791, 20.722], [-21.345, 10.86, 20.734], [-23.248, 10.9, 18.103], [-23.278, 14.718, 21.977], [-21.35, 16.649, 23.367], [-21.345, 16.636, 19.442], [-23.27, 16.641, 20.703], [-21.348, 14.722, 20.721], [-23.288, 14.731, 18.071], [-19.417, 6.998, 21.995], [-17.489, 8.919, 23.38], [-17.493, 8.922, 19.471], [-19.418, 8.925, 20.74], [-17.49, 6.989, 20.729], [-19.381, 7.009, 18.092], [-19.421, 10.856, 22.0], [-17.493, 12.787, 23.378], [-17.497, 12.782, 19.473], [-19.422, 12.788, 20.739], [-17.497, 10.852, 20.738], [-19.424, 10.862, 18.138], [-19.426, 14.715, 21.992], [-17.496, 16.634, 23.375], [-17.493, 16.632, 19.459], [-19.419, 16.639, 20.715], [-17.498, 14.711, 20.726], [-19.449, 14.715, 18.079], [-15.562, 6.99, 21.985], [-13.631, 8.922, 23.366], [-13.643, 8.922, 19.451], [-15.567, 8.918, 20.731], [-13.64, 6.992, 20.714], [-15.547, 6.974, 18.094], [-15.566, 10.846, 21.991], [-13.637, 12.773, 23.366], [-13.646, 12.779, 19.453], [-15.572, 12.777, 20.726], [-13.647, 10.848, 20.716], [-15.599, 10.816, 18.116], [-15.568, 14.703, 21.991], [-13.639, 16.615, 23.373], [-13.642, 16.625, 19.454], [-15.569, 16.626, 20.721], [-13.647, 14.695, 20.715], [-15.599, 14.686, 18.067], [-11.714, 6.996, 21.969], [-9.787, 8.932, 23.354], [-9.791, 8.926, 19.432], [-11.714, 8.922, 20.703], [-9.789, 7.008, 20.698], [-11.71, 6.974, 18.06], [-11.714, 10.848, 21.971], [-9.792, 12.772, 23.356], [-9.794, 12.781, 19.433], [-11.721, 12.774, 20.702], [-9.792, 10.852, 20.696], [-11.742, 10.821, 18.065], [-11.712, 14.698, 21.976], [-9.786, 16.618, 23.364], [-9.791, 16.626, 19.432], [-11.718, 16.62, 20.714], [-9.794, 14.696, 20.703], [-11.733, 14.689, 18.051], [0.18, -0.008, 14.67], [1.457, 3.828, 14.727], [-2.634, 3.014, 14.693], [-6.738, 2.208, 14.73], [-10.854, 1.466, 14.771], [-14.966, 0.752, 14.744], [2.692, 7.698, 14.713], [-1.412, 6.875, 14.697], [-5.512, 6.066, 14.754], [-9.611, 5.318, 14.809], [-13.709, 4.592, 14.793], [-0.087, 10.724, 14.641], [-4.212, 9.914, 14.696], [-8.335, 9.176, 14.761], [-12.451, 8.464, 14.759], [-0.356, 2.296, 13.369], [0.899, 6.136, 13.399], [-3.223, 5.338, 13.399], [-7.331, 4.549, 13.449], [-11.42, 3.798, 13.473], [-15.508, 3.061, 13.429], [2.205, 9.99, 13.358], [-1.929, 9.187, 13.365], [-6.051, 8.394, 13.425], [-10.149, 7.642, 13.465], [-14.246, 6.903, 13.446], [-4.478, 1.496, 13.369], [-8.592, 0.702, 13.419], [-8.838, 11.502, 13.442], [-12.934, 10.762, 13.405], [-2.164, 0.758, 12.068], [-0.91, 4.607, 12.089], [-5.044, 3.814, 12.105], [-9.142, 3.025, 12.143], [-13.211, 2.268, 12.144], [-17.296, 1.525, 12.1], [0.39, 8.44, 12.079], [-3.759, 7.646, 12.098], [-7.87, 6.858, 12.144], [-11.952, 6.106, 12.159], [-16.042, 5.368, 12.124], [-2.45, 11.514, 12.086], [-6.556, 10.719, 12.128], [-10.635, 9.956, 12.137], [-14.731, 9.208, 12.106], [0.0, 0.0, 9.678], [1.284, 3.852, 9.678], [-2.824, 3.081, 9.678], [-6.933, 2.311, 9.678], [-11.041, 1.541, 9.678], [-15.149, 0.77, 9.678], [2.568, 7.703, 9.678], [-1.541, 6.933, 9.678], [-5.649, 6.162, 9.678], [-9.757, 5.392, 9.678], [-13.865, 4.622, 9.678], [-0.257, 10.784, 9.678], [-4.365, 10.014, 9.678], [-8.473, 9.244, 9.678], [-12.582, 8.473, 9.678], [-0.514, 2.311, 8.377], [0.77, 6.162, 8.377], [-3.338, 5.392, 8.377], [-7.446, 4.622, 8.377], [-11.554, 3.852, 8.377], [-15.663, 3.081, 8.377], [2.054, 10.014, 8.377], [-2.054, 9.244, 8.377], [-6.162, 8.473, 8.377], [-10.271, 7.703, 8.377], [-14.379, 6.933, 8.377], [-4.622, 1.541, 8.377], [-8.73, 0.77, 8.377], [-8.987, 11.554, 8.377], [-13.095, 10.784, 8.377], [-2.311, 0.77, 7.055], [-1.027, 4.622, 7.055], [-5.135, 3.852, 7.055], [-9.244, 3.081, 7.055], [-13.352, 2.311, 7.055], [-17.46, 1.541, 7.055], [0.257, 8.473, 7.055], [-3.852, 7.703, 7.055], [-7.96, 6.933, 7.055], [-12.068, 6.162, 7.055], [-16.176, 5.392, 7.055], [-2.568, 11.554, 7.055], [-6.676, 10.784, 7.055], [-10.784, 10.014, 7.055], [-14.892, 9.244, 7.055]]}}], "notes_on_the_results": {"notes": ["in the first cell, the contact's top layer has distorted, by up to 0.08 Å, as in a charge density wave that fits this cell or by the sheet's pull, while the slab's bottom was held flat, so the barriers and the step in the vacuum level include any change that this makes in the contact", "in the second cell, the contact's top layer has distorted, by up to 0.09 Å, as in a charge density wave that fits this cell or by the sheet's pull, while the slab's bottom was held flat, so the barriers and the step in the vacuum level include any change that this makes in the contact"]}, "run_times": ["starting structure from the learned potential PET-MAD, 2 runs (174 to 180 atoms): 57 s each on 16 vCPUs (AMD EPYC).", "r²SCAN+rVV10 relaxation in our DFT code, 2 runs (174 to 180 atoms): 1,618 to 2,153 s each on 60 vCPUs (AMD EPYC).", "r²SCAN+rVV10 single point in our DFT code, 2 runs (174 to 180 atoms): 421 to 544 s each on 60 vCPUs (AMD EPYC, Intel Xeon).", "r²SCAN+rVV10 single points on the whole and its two parts in our DFT code, 2 runs (174 to 180 atoms): 463 to 505 s each on 60 vCPUs (AMD EPYC).", "HSE06 run on the free sheet of BiOCl for its spin–orbit shifts, without the coupling, started from r²SCAN, in our DFT code (6 atoms): 737 s on 16 vCPUs (Intel Xeon).", "HSE06 run on the free sheet of BiOCl for its spin–orbit shifts, with the coupling, started from r²SCAN, in our DFT code (6 atoms): 1,462 s on 16 vCPUs (Intel Xeon)."]}